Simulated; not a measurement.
{"formula": "NaMo2O2Cl6", "space_group": "C2/m", "property": "a calculation that gave no result", "of": {"calculation": "the phonons' Boltzmann equation", "settings": {"functional": "r2SCAN+U", "temperature": 300, "grain": 100}}, "method": {"name": "the phonons' Boltzmann equation, for the crystal as relaxed in r²SCAN+U+rVV10 (U = 2.7 eV on Mo)", "program": "dft"}, "notes": ["The remaining notes are on the crystal's structure and ground state.", "The crystal's structure is within 0.1 Å of space group Immm.", "r²SCAN+U+rVV10 can choose the wrong magnetic order, or give one to a crystal that really has none."], "caution": "Some of these results are doubtful; see the notes after them.", "structure": {"cell": {"a": 15.716, "b": 3.751, "c": 10.499, "beta": 131.41}, "sites": [["Na", "2a", 0, 0, 0], ["Mo", "4i", 0.4988, 0, 0.6748], ["O", "4i", 0.0008, 0, 0.3297], ["Cl", "4i", 0.3578, 0, 0.6943], ["Cl", "4i", 0.358, 0, 0.3575], ["Cl", "4i", 0.3626, 0, 0.0245]], "relaxed_in": "r²SCAN+U+rVV10 (U = 2.7 eV on Mo)", "starting_structure": "a calculated one, made by putting other elements into a structure from the Materials Project or the Crystallography Open Database and relaxing it with the learned potential PET-OMat"}, "ground_state": {"method": "r²SCAN+U+rVV10", "program": "dft", "energy_above_hull_meV_per_atom": 24, "magnetic_order": "antiferromagnetic"}, "notes_on_the_results": {"notes": ["The conductivity isn't settled, since the fitted force constants miss the harmonic forces by 6.5%, where the limit is 5%. That is a failure of the fit, which in a magnet or a metal can come of the electrons changing their state as the atoms move.", "The remaining notes are on the crystal's structure and ground state.", "The ground state's Fermi level lies about 0.6 eV above a gap of about 0.4 eV, with 2 electrons between them for every 22 atoms.", "A U works against bonds between atoms of Mo or W, and favours moments in their place. In this crystal, atoms of Mo or W have moments, and their polyhedra share edges or faces. Not all such neighbours really bond. But if these do, their moments, their couplings and the gap may be false, and a form with shorter bonds may be more stable. An oxide may also seem much more stable than it is: of 36 with such moments, the U lowered the energy above the hull in 28, and by over 100 meV per atom in 11.", "The crystal comes out as a metal with its U, which suits insulators: a U favours moments, and an order of charges or orbitals that would open a gap can be missed."]}, "run_times": {"this_calculation": ["Drawing of randomly displaced supercells: 2 s on 4 vCPUs (Intel Xeon).", "r²SCAN+U+rVV10 single point, 68 runs (spin-polarised): from 78 s (66 atoms, 18 k-points) to 42 min (88 atoms, 24 k-points) on 16 vCPUs, summing to 11 h.", "phono3py, harmonic phonons, after a fit of force constants to given forces (11 atoms, 1,190 q-points): 58 s on 16 vCPUs (Intel Xeon).", "Together these used 169 vCPU-hours."]}}